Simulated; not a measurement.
{"formula": "BaLa2In2O7", "space_group": "P4_2/mnm", "property": "shifts of the vibrations at Γ with pressure", "method": {"name": "harmonic modes at Γ, from force constants by perturbation theory in r²SCAN, in cells with 2% less and more volume, with the shape and atoms relaxed", "program": "The DFT code, with our own scripts for the modes and their slopes", "known_error": "In our tests on 14 insulators without moments, half of 62 measured slopes, all under 10 cm⁻¹ per GPa, were met within 0.4, and nine in ten within 1.1."}, "notes": ["A Grüneisen parameter is −d ln ν/d ln V, and a slope is that times the frequency over the bulk modulus, both at zero pressure and 0 K.", "Under 50 cm⁻¹ neither a Grüneisen parameter nor a slope counts as a value, since a small error in the forces can change them much.", "In our tests, two codes' Grüneisen parameters differed by up to 0.15 for lines above 170 cm⁻¹, and mostly by up to 0.4 for those from 90 to 150, and none under 90 was compared. For a line near 90 cm⁻¹ that pressure softens fast, they were −5.9 and −4.4.", "Polar modes are taken at their transverse frequencies.", "The remaining notes are on the crystal's structure and ground state.", "The gap in r²SCAN is typically 20 to 30% too narrow, by our tests."], "values": {"highest_mode_slope_cm-1_per_GPa": 8.0, "highest_mode_gruneisen_parameter": 1.6, "least_gruneisen_parameter_of_modes_from_50_cm-1": 0.47, "modes": [{"frequency_cm-1": 45, "symmetry": "Eg", "allowed_in": "Raman", "gruneisen_parameter": null, "slope_cm-1_per_GPa": null, "kinetic_energy_and_motion": "La 60%, In 26%"}, {"frequency_cm-1": 45, "symmetry": "Eu", "allowed_in": "infrared", "gruneisen_parameter": null, "slope_cm-1_per_GPa": null, "kinetic_energy_and_motion": "Ba 50%, In 28%"}, {"frequency_cm-1": 63, "symmetry": "B1g", "allowed_in": "Raman", "gruneisen_parameter": 0.6, "slope_cm-1_per_GPa": 0.3, "kinetic_energy_and_motion": "Ba 45%, O 42%"}, {"frequency_cm-1": 71, "symmetry": "A2g", "allowed_in": "neither Raman nor infrared", "gruneisen_parameter": 1.4, "slope_cm-1_per_GPa": 0.8, "kinetic_energy_and_motion": "Ba 59%, O 25%"}, {"frequency_cm-1": 71, "symmetry": "Eg", "allowed_in": "Raman", "gruneisen_parameter": 1.8, "slope_cm-1_per_GPa": 0.9, "kinetic_energy_and_motion": "Ba 42%, La 29%, In 15%"}, {"frequency_cm-1": 72, "symmetry": "Eu", "allowed_in": "infrared", "gruneisen_parameter": 3.2, "slope_cm-1_per_GPa": 1.7, "kinetic_energy_and_motion": "Ba 72%, La 21%"}, {"frequency_cm-1": 79, "symmetry": "B2g", "allowed_in": "Raman", "gruneisen_parameter": 2.2, "slope_cm-1_per_GPa": 1.3, "kinetic_energy_and_motion": "La 64%"}, {"frequency_cm-1": 82, "symmetry": "Eg", "allowed_in": "Raman", "gruneisen_parameter": 2.0, "slope_cm-1_per_GPa": 1.2, "kinetic_energy_and_motion": "La 33%, Ba 31%, In 21%"}, {"frequency_cm-1": 83, "symmetry": "B1u", "allowed_in": "neither Raman nor infrared", "gruneisen_parameter": 2.0, "slope_cm-1_per_GPa": 1.2, "kinetic_energy_and_motion": "In 43%, Ba 42%"}, {"frequency_cm-1": 85, "symmetry": "Eu", "allowed_in": "infrared", "gruneisen_parameter": 2.8, "slope_cm-1_per_GPa": 1.8, "kinetic_energy_and_motion": "Ba 41%, La 37%"}, {"frequency_cm-1": 91, "symmetry": "A1g", "allowed_in": "Raman", "gruneisen_parameter": 2.6, "slope_cm-1_per_GPa": 1.8, "kinetic_energy_and_motion": "Ba 73%"}, {"frequency_cm-1": 97, "symmetry": "B2g", "allowed_in": "Raman", "gruneisen_parameter": 2.9, "slope_cm-1_per_GPa": 2.0, "kinetic_energy_and_motion": "Ba 76%"}, {"frequency_cm-1": 102, "symmetry": "B1g", "allowed_in": "Raman", "gruneisen_parameter": 3.3, "slope_cm-1_per_GPa": 2.5, "kinetic_energy_and_motion": "Ba 51%, O 36%"}, {"frequency_cm-1": 106, "symmetry": "A2g", "allowed_in": "neither Raman nor infrared", "gruneisen_parameter": 3.1, "slope_cm-1_per_GPa": 2.4, "kinetic_energy_and_motion": "O 37%, Ba 37%, La 24%"}, {"frequency_cm-1": 111, "symmetry": "A2u", "allowed_in": "infrared", "gruneisen_parameter": 2.7, "slope_cm-1_per_GPa": 2.2, "kinetic_energy_and_motion": "Ba 78%"}, {"frequency_cm-1": 112, "symmetry": "A1u", "allowed_in": "neither Raman nor infrared", "gruneisen_parameter": 1.3, "slope_cm-1_per_GPa": 1.1, "kinetic_energy_and_motion": "La 85%"}, {"frequency_cm-1": 112, "symmetry": "B1u", "allowed_in": "neither Raman nor infrared", "gruneisen_parameter": 1.8, "slope_cm-1_per_GPa": 1.5, "kinetic_energy_and_motion": "La 76%, In 19%"}, {"frequency_cm-1": 117, "symmetry": "A1g", "allowed_in": "Raman", "gruneisen_parameter": 2.1, "slope_cm-1_per_GPa": 1.8, "kinetic_energy_and_motion": "La 70%, Ba 20%"}, {"frequency_cm-1": 119, "symmetry": "B2u", "allowed_in": "neither Raman nor infrared", "gruneisen_parameter": 1.8, "slope_cm-1_per_GPa": 1.6, "kinetic_energy_and_motion": "La 81%"}, {"frequency_cm-1": 120, "symmetry": "Eg", "allowed_in": "Raman", "gruneisen_parameter": 1.4, "slope_cm-1_per_GPa": 1.2, "kinetic_energy_and_motion": "In 77%"}, {"frequency_cm-1": 124, "symmetry": "Eu", "allowed_in": "infrared", "gruneisen_parameter": 3.7, "slope_cm-1_per_GPa": 3.4, "kinetic_energy_and_motion": "O 58%, La 37%"}, {"frequency_cm-1": 124, "symmetry": "Eg", "allowed_in": "Raman", "gruneisen_parameter": 3.8, "slope_cm-1_per_GPa": 3.4, "kinetic_energy_and_motion": "O 61%, La 18%"}, {"frequency_cm-1": 124, "symmetry": "B1g", "allowed_in": "Raman", "gruneisen_parameter": 2.0, "slope_cm-1_per_GPa": 1.9, "kinetic_energy_and_motion": "La 72%, O 23%"}, {"frequency_cm-1": 128, "symmetry": "B1u", "allowed_in": "neither Raman nor infrared", "gruneisen_parameter": 1.5, "slope_cm-1_per_GPa": 1.4, "kinetic_energy_and_motion": "Ba 48%, In 40%"}, {"frequency_cm-1": 129, "symmetry": "Eu", "allowed_in": "infrared", "gruneisen_parameter": 3.1, "slope_cm-1_per_GPa": 2.9, "kinetic_energy_and_motion": "La 42%, O 34%, In 16%"}, {"frequency_cm-1": 130, "symmetry": "A2u", "allowed_in": "infrared", "gruneisen_parameter": 2.4, "slope_cm-1_per_GPa": 2.2, "kinetic_energy_and_motion": "La 59%, In 37%"}, {"frequency_cm-1": 136, "symmetry": "Eg", "allowed_in": "Raman", "gruneisen_parameter": 2.6, "slope_cm-1_per_GPa": 2.6, "kinetic_energy_and_motion": "La 48%, O 22%, In 15%"}, {"frequency_cm-1": 139, "symmetry": "B2g", "allowed_in": "Raman", "gruneisen_parameter": 1.6, "slope_cm-1_per_GPa": 1.7, "kinetic_energy_and_motion": "La 66%, In 20%"}, {"frequency_cm-1": 139, "symmetry": "Eu", "allowed_in": "infrared", "gruneisen_parameter": 2.2, "slope_cm-1_per_GPa": 2.2, "kinetic_energy_and_motion": "La 41%, In 39%, O 15%"}, {"frequency_cm-1": 144, "symmetry": "Eg", "allowed_in": "Raman", "gruneisen_parameter": 2.2, "slope_cm-1_per_GPa": 2.3, "kinetic_energy_and_motion": "In 46%, La 35%, O 18%"}, {"frequency_cm-1": 144, "symmetry": "A2g", "allowed_in": "neither Raman nor infrared", "gruneisen_parameter": 2.2, "slope_cm-1_per_GPa": 2.3, "kinetic_energy_and_motion": "La 57%, O 42%"}, {"frequency_cm-1": 146, "symmetry": "A2u", "allowed_in": "infrared", "gruneisen_parameter": 1.1, "slope_cm-1_per_GPa": 1.1, "kinetic_energy_and_motion": "La 58%, In 34%"}, {"frequency_cm-1": 149, "symmetry": "Eu", "allowed_in": "infrared", "gruneisen_parameter": 1.8, "slope_cm-1_per_GPa": 1.9, "kinetic_energy_and_motion": "La 55%, In 31%"}, {"frequency_cm-1": 158, "symmetry": "A1g", "allowed_in": "Raman", "gruneisen_parameter": 2.0, "slope_cm-1_per_GPa": 2.3, "kinetic_energy_and_motion": "In 62%, La 20%, O 18%"}, {"frequency_cm-1": 162, "symmetry": "Eg", "allowed_in": "Raman", "gruneisen_parameter": 1.2, "slope_cm-1_per_GPa": 1.4, "kinetic_energy_and_motion": "La 56%, In 38%"}, {"frequency_cm-1": 166, "symmetry": "A1u", "allowed_in": "neither Raman nor infrared", "gruneisen_parameter": 1.4, "slope_cm-1_per_GPa": 1.7, "kinetic_energy_and_motion": "O 88%"}, {"frequency_cm-1": 169, "symmetry": "A1g", "allowed_in": "Raman", "gruneisen_parameter": 1.1, "slope_cm-1_per_GPa": 1.3, "kinetic_energy_and_motion": "La 59%, O 25%, In 16%"}, {"frequency_cm-1": 170, "symmetry": "B1u", "allowed_in": "neither Raman nor infrared", "gruneisen_parameter": 0.97, "slope_cm-1_per_GPa": 1.2, "kinetic_energy_and_motion": "La 78%, O 17%"}, {"frequency_cm-1": 176, "symmetry": "B2g", "allowed_in": "Raman", "gruneisen_parameter": 1.74, "slope_cm-1_per_GPa": 2.3, "kinetic_energy_and_motion": "In 64%, La 23%"}, {"frequency_cm-1": 178, "symmetry": "Eu", "allowed_in": "infrared", "gruneisen_parameter": 1.55, "slope_cm-1_per_GPa": 2.0, "kinetic_energy_and_motion": "In 61%, O 31%"}, {"frequency_cm-1": 197, "symmetry": "A1g", "allowed_in": "Raman", "gruneisen_parameter": 1.99, "slope_cm-1_per_GPa": 2.9, "kinetic_energy_and_motion": "O 49%, In 34%, La 16%"}, {"frequency_cm-1": 198, "symmetry": "B2g", "allowed_in": "Raman", "gruneisen_parameter": 2.12, "slope_cm-1_per_GPa": 3.1, "kinetic_energy_and_motion": "O 56%, In 27%, La 16%"}, {"frequency_cm-1": 200, "symmetry": "B1g", "allowed_in": "Raman", "gruneisen_parameter": 1.85, "slope_cm-1_per_GPa": 2.7, "kinetic_energy_and_motion": "O 70%, In 29%"}, {"frequency_cm-1": 211, "symmetry": "Eu", "allowed_in": "infrared", "gruneisen_parameter": 1.56, "slope_cm-1_per_GPa": 2.4, "kinetic_energy_and_motion": "O 93%"}, {"frequency_cm-1": 215, "symmetry": "B1u", "allowed_in": "neither Raman nor infrared", "gruneisen_parameter": 0.95, "slope_cm-1_per_GPa": 1.5, "kinetic_energy_and_motion": "O 43%, In 37%, La 18%"}, {"frequency_cm-1": 217, "symmetry": "B2u", "allowed_in": "neither Raman nor infrared", "gruneisen_parameter": 1.25, "slope_cm-1_per_GPa": 2.0, "kinetic_energy_and_motion": "O 79%, In 15%"}, {"frequency_cm-1": 217, "symmetry": "A2u", "allowed_in": "infrared", "gruneisen_parameter": 1.24, "slope_cm-1_per_GPa": 2.0, "kinetic_energy_and_motion": "In 43%, O 34%, La 22%"}, {"frequency_cm-1": 217, "symmetry": "Eu", "allowed_in": "infrared", "gruneisen_parameter": 1.61, "slope_cm-1_per_GPa": 2.6, "kinetic_energy_and_motion": "O 76%, In 23%"}, {"frequency_cm-1": 223, "symmetry": "Eg", "allowed_in": "Raman", "gruneisen_parameter": 1.13, "slope_cm-1_per_GPa": 1.9, "kinetic_energy_and_motion": "O 93%"}, {"frequency_cm-1": 226, "symmetry": "Eu", "allowed_in": "infrared", "gruneisen_parameter": 1.02, "slope_cm-1_per_GPa": 1.7, "kinetic_energy_and_motion": "O 84%"}, {"frequency_cm-1": 231, "symmetry": "A2g", "allowed_in": "neither Raman nor infrared", "gruneisen_parameter": 1.75, "slope_cm-1_per_GPa": 3.0, "kinetic_energy_and_motion": "In 62%, O 38%"}, {"frequency_cm-1": 232, "symmetry": "A1g", "allowed_in": "Raman", "gruneisen_parameter": 1.12, "slope_cm-1_per_GPa": 1.9, "kinetic_energy_and_motion": "O 76%"}, {"frequency_cm-1": 233, "symmetry": "A2u", "allowed_in": "infrared", "gruneisen_parameter": 0.93, "slope_cm-1_per_GPa": 1.6, "kinetic_energy_and_motion": "O 90%"}, {"frequency_cm-1": 235, "symmetry": "Eu", "allowed_in": "infrared", "gruneisen_parameter": 1.28, "slope_cm-1_per_GPa": 2.2, "kinetic_energy_and_motion": "O 85%"}, {"frequency_cm-1": 237, "symmetry": "Eg", "allowed_in": "Raman", "gruneisen_parameter": 1.39, "slope_cm-1_per_GPa": 2.4, "kinetic_energy_and_motion": "O 86%"}, {"frequency_cm-1": 240, "symmetry": "B2g", "allowed_in": "Raman", "gruneisen_parameter": 1.03, "slope_cm-1_per_GPa": 1.8, "kinetic_energy_and_motion": "O 73%, In 22%"}, {"frequency_cm-1": 247, "symmetry": "A1u", "allowed_in": "neither Raman nor infrared", "gruneisen_parameter": 1.2, "slope_cm-1_per_GPa": 2.2, "kinetic_energy_and_motion": "In 69%, O 22%"}, {"frequency_cm-1": 248, "symmetry": "B2u", "allowed_in": "neither Raman nor infrared", "gruneisen_parameter": 1.24, "slope_cm-1_per_GPa": 2.3, "kinetic_energy_and_motion": "In 71%, O 19%"}, {"frequency_cm-1": 248, "symmetry": "B1u", "allowed_in": "neither Raman nor infrared", "gruneisen_parameter": 1.21, "slope_cm-1_per_GPa": 2.2, "kinetic_energy_and_motion": "O 48%, In 43%"}, {"frequency_cm-1": 254, "symmetry": "B2g", "allowed_in": "Raman", "gruneisen_parameter": 1.2, "slope_cm-1_per_GPa": 2.2, "kinetic_energy_and_motion": "O 70%, In 27%"}, {"frequency_cm-1": 255, "symmetry": "A1g", "allowed_in": "Raman", "gruneisen_parameter": 1.25, "slope_cm-1_per_GPa": 2.4, "kinetic_energy_and_motion": "O 60%, In 37%"}, {"frequency_cm-1": 256, "symmetry": "B1u", "allowed_in": "neither Raman nor infrared", "gruneisen_parameter": 1.16, "slope_cm-1_per_GPa": 2.2, "kinetic_energy_and_motion": "O 95%"}, {"frequency_cm-1": 257, "symmetry": "A2u", "allowed_in": "infrared", "gruneisen_parameter": 1.24, "slope_cm-1_per_GPa": 2.4, "kinetic_energy_and_motion": "O 79%, In 17%"}, {"frequency_cm-1": 260, "symmetry": "Eg", "allowed_in": "Raman", "gruneisen_parameter": 2.04, "slope_cm-1_per_GPa": 3.9, "kinetic_energy_and_motion": "O 86%"}, {"frequency_cm-1": 260, "symmetry": "Eu", "allowed_in": "infrared", "gruneisen_parameter": 1.98, "slope_cm-1_per_GPa": 3.8, "kinetic_energy_and_motion": "O 87%"}, {"frequency_cm-1": 270, "symmetry": "A2u", "allowed_in": "infrared", "gruneisen_parameter": 1.54, "slope_cm-1_per_GPa": 3.1, "kinetic_energy_and_motion": "O 72%, In 24%"}, {"frequency_cm-1": 272, "symmetry": "Eg", "allowed_in": "Raman", "gruneisen_parameter": 0.82, "slope_cm-1_per_GPa": 1.7, "kinetic_energy_and_motion": "O 98%"}, {"frequency_cm-1": 276, "symmetry": "B1g", "allowed_in": "Raman", "gruneisen_parameter": 0.81, "slope_cm-1_per_GPa": 1.7, "kinetic_energy_and_motion": "In 61%, O 30%"}, {"frequency_cm-1": 280, "symmetry": "Eu", "allowed_in": "infrared", "gruneisen_parameter": 0.99, "slope_cm-1_per_GPa": 2.0, "kinetic_energy_and_motion": "O 97%"}, {"frequency_cm-1": 288, "symmetry": "A2g", "allowed_in": "neither Raman nor infrared", "gruneisen_parameter": 0.64, "slope_cm-1_per_GPa": 1.4, "kinetic_energy_and_motion": "O 67%, In 23%"}, {"frequency_cm-1": 290, "symmetry": "A1u", "allowed_in": "neither Raman nor infrared", "gruneisen_parameter": 0.84, "slope_cm-1_per_GPa": 1.8, "kinetic_energy_and_motion": "O 81%, In 18%"}, {"frequency_cm-1": 299, "symmetry": "A1g", "allowed_in": "Raman", "gruneisen_parameter": 0.65, "slope_cm-1_per_GPa": 1.4, "kinetic_energy_and_motion": "O 84%"}, {"frequency_cm-1": 302, "symmetry": "B1g", "allowed_in": "Raman", "gruneisen_parameter": 0.8, "slope_cm-1_per_GPa": 1.8, "kinetic_energy_and_motion": "O 99%"}, {"frequency_cm-1": 307, "symmetry": "B2g", "allowed_in": "Raman", "gruneisen_parameter": 0.74, "slope_cm-1_per_GPa": 1.7, "kinetic_energy_and_motion": "O 88%"}, {"frequency_cm-1": 315, "symmetry": "B1u", "allowed_in": "neither Raman nor infrared", "gruneisen_parameter": 0.84, "slope_cm-1_per_GPa": 2.0, "kinetic_energy_and_motion": "O 95%"}, {"frequency_cm-1": 321, "symmetry": "A1g", "allowed_in": "Raman", "gruneisen_parameter": 0.88, "slope_cm-1_per_GPa": 2.1, "kinetic_energy_and_motion": "O 98%"}, {"frequency_cm-1": 328, "symmetry": "B2u", "allowed_in": "neither Raman nor infrared", "gruneisen_parameter": 0.47, "slope_cm-1_per_GPa": 1.1, "kinetic_energy_and_motion": "O 88%"}, {"frequency_cm-1": 329, "symmetry": "A2g", "allowed_in": "neither Raman nor infrared", "gruneisen_parameter": 0.5, "slope_cm-1_per_GPa": 1.2, "kinetic_energy_and_motion": "O 91%"}, {"frequency_cm-1": 338, "symmetry": "Eg", "allowed_in": "Raman", "gruneisen_parameter": 2.2, "slope_cm-1_per_GPa": 5.5, "kinetic_energy_and_motion": "O 98%"}, {"frequency_cm-1": 349, "symmetry": "Eu", "allowed_in": "infrared", "gruneisen_parameter": 2.12, "slope_cm-1_per_GPa": 5.5, "kinetic_energy_and_motion": "O 98%"}, {"frequency_cm-1": 355, "symmetry": "A2u", "allowed_in": "infrared", "gruneisen_parameter": 0.54, "slope_cm-1_per_GPa": 1.4, "kinetic_energy_and_motion": "O 94%"}, {"frequency_cm-1": 355, "symmetry": "B2g", "allowed_in": "Raman", "gruneisen_parameter": 0.55, "slope_cm-1_per_GPa": 1.4, "kinetic_energy_and_motion": "O 95%"}, {"frequency_cm-1": 411, "symmetry": "B1u", "allowed_in": "neither Raman nor infrared", "gruneisen_parameter": 1.39, "slope_cm-1_per_GPa": 4.2, "kinetic_energy_and_motion": "O 96%"}, {"frequency_cm-1": 415, "symmetry": "A1g", "allowed_in": "Raman", "gruneisen_parameter": 1.56, "slope_cm-1_per_GPa": 4.8, "kinetic_energy_and_motion": "O 97%"}, {"frequency_cm-1": 421, "symmetry": "B2g", "allowed_in": "Raman", "gruneisen_parameter": 0.76, "slope_cm-1_per_GPa": 2.4, "kinetic_energy_and_motion": "O 89%"}, {"frequency_cm-1": 425, "symmetry": "B1u", "allowed_in": "neither Raman nor infrared", "gruneisen_parameter": 1.39, "slope_cm-1_per_GPa": 4.4, "kinetic_energy_and_motion": "O 93%; stretches In–O"}, {"frequency_cm-1": 429, "symmetry": "A1g", "allowed_in": "Raman", "gruneisen_parameter": 1.13, "slope_cm-1_per_GPa": 3.6, "kinetic_energy_and_motion": "O 88%"}, {"frequency_cm-1": 434, "symmetry": "Eg", "allowed_in": "Raman", "gruneisen_parameter": 2.66, "slope_cm-1_per_GPa": 8.5, "kinetic_energy_and_motion": "O 100%; stretches In–O"}, {"frequency_cm-1": 438, "symmetry": "Eu", "allowed_in": "infrared", "gruneisen_parameter": 2.72, "slope_cm-1_per_GPa": 8.8, "kinetic_energy_and_motion": "O 100%; stretches In–O"}, {"frequency_cm-1": 450, "symmetry": "Eg", "allowed_in": "Raman", "gruneisen_parameter": 1.51, "slope_cm-1_per_GPa": 5.0, "kinetic_energy_and_motion": "O 99%"}, {"frequency_cm-1": 457, "symmetry": "Eu", "allowed_in": "infrared", "gruneisen_parameter": 1.36, "slope_cm-1_per_GPa": 4.6, "kinetic_energy_and_motion": "O 99%"}, {"frequency_cm-1": 524, "symmetry": "A2u", "allowed_in": "infrared", "gruneisen_parameter": 1.56, "slope_cm-1_per_GPa": 6.1, "kinetic_energy_and_motion": "O 97%; stretches In–O"}, {"frequency_cm-1": 528, "symmetry": "Eg", "allowed_in": "Raman", "gruneisen_parameter": 2.42, "slope_cm-1_per_GPa": 9.4, "kinetic_energy_and_motion": "O 96%; stretches In–O"}, {"frequency_cm-1": 545, "symmetry": "Eu", "allowed_in": "infrared", "gruneisen_parameter": 1.76, "slope_cm-1_per_GPa": 7.1, "kinetic_energy_and_motion": "O 95%; stretches In–O"}, {"frequency_cm-1": 547, "symmetry": "Eg", "allowed_in": "Raman", "gruneisen_parameter": 1.8, "slope_cm-1_per_GPa": 7.3, "kinetic_energy_and_motion": "O 95%; stretches In–O"}, {"frequency_cm-1": 599, "symmetry": "B2g", "allowed_in": "Raman", "gruneisen_parameter": 1.28, "slope_cm-1_per_GPa": 5.7, "kinetic_energy_and_motion": "O 92%; stretches In–O"}, {"frequency_cm-1": 608, "symmetry": "Eu", "allowed_in": "infrared", "gruneisen_parameter": 2.1, "slope_cm-1_per_GPa": 9.4, "kinetic_energy_and_motion": "O 94%; stretches In–O"}, {"frequency_cm-1": 608, "symmetry": "Eg", "allowed_in": "Raman", "gruneisen_parameter": 2.1, "slope_cm-1_per_GPa": 9.4, "kinetic_energy_and_motion": "O 94%; stretches In–O"}, {"frequency_cm-1": 619, "symmetry": "A2u", "allowed_in": "infrared", "gruneisen_parameter": 1.77, "slope_cm-1_per_GPa": 8.1, "kinetic_energy_and_motion": "O 95%; stretches In–O"}, {"frequency_cm-1": 631, "symmetry": "B1u", "allowed_in": "neither Raman nor infrared", "gruneisen_parameter": 1.86, "slope_cm-1_per_GPa": 8.7, "kinetic_energy_and_motion": "O 94%; stretches In–O"}, {"frequency_cm-1": 666, "symmetry": "Eu", "allowed_in": "infrared", "gruneisen_parameter": 1.56, "slope_cm-1_per_GPa": 7.7, "kinetic_energy_and_motion": "O 100%; stretches In–O"}, {"frequency_cm-1": 673, "symmetry": "Eg", "allowed_in": "Raman", "gruneisen_parameter": 1.6, "slope_cm-1_per_GPa": 8.0, "kinetic_energy_and_motion": "O 100%; stretches In–O"}], "bulk_modulus_GPa": 135, "percent_change_of_axes_for_1_percent_of_volume": {"a": 0.32, "c": 0.35}}, "structure": {"cell": {"a": 5.942, "c": 20.798}, "sites": [["Ba", "4f", 0.2421, 0.2421, 0], ["La", "8j", 0.2257, 0.2257, 0.1846], ["In", "8j", 0.2424, 0.2424, 0.3989], ["O", "4e", 0, 0, 0.0914], ["O", "4e", 0, 0, 0.3679], ["O", "4g", 0.2969, 0.7031, 0], ["O", "8h", 0, 0.5, 0.1131], ["O", "8j", 0.3136, 0.3136, 0.29]], "relaxed_in": "r²SCAN", "starting_structure": "a measured one from the Crystallography Open Database"}, "ground_state": {"method": "r²SCAN", "program": "dft", "energy_above_hull_meV_per_atom": 0, "magnetic_order": "none"}, "notes_on_the_results": {"notes": ["A separate calculation of its harmonic spectrum, by frozen waves, found no imaginary mode at its own wavevectors."]}, "run_times": {"this_property": ["r²SCAN relaxation in a fixed cell, 5 runs (48 atoms, 50 k-points): from 26 s (2 steps) to 61 s (6 steps) on 16 vCPUs (AMD EPYC), summing to 3.5 min.", "r²SCAN DFPT Γ-point phonons with their ground state, 3 runs (48 atoms, 16 k-points): 79 s to 4.7 min each on 16 vCPUs, summing to 8.8 min.", "Together these used 3.3 vCPU-hours."]}}